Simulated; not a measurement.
{"formula": "La3NiGa3", "space_group": "C2/m", "property": "electric field gradients and quadrupole couplings", "method": {"name": "r²SCAN", "program": "our DFT code", "known_error": "In our tests on 74 crystals, 83 quadrupole couplings of various elements lay typically 10% from the measured ones, and within 25% four times in five, though small ones can be far off."}, "notes": ["The gradients are for atoms at rest. Vzz is the tensor's principal value of largest size. A coupling is the size of eQVzz/h, for the isotope's tabulated quadrupole moment Q (Stone, IAEA, INDC(NDS)-0833, 2021). A site's number counts its element's sites in the structure's order.", "The gradient at Ni is less sure than the known error says. In our repeats of gradients over 0.3 × 10²¹ V/m² that passed our other checks, our DFT code's and VASP's sizes differed by over a quarter at 17 of 48 sites of Ni and 12 of 44 of Ir, against 4% of all others.", "At La1, La2, La3 and Ni, a coarser mesh of k-points may change the gradient by up to a quarter, or by 0.04 × 10²¹ V/m² where it is small."], "caution": "Some of these results are doubtful; see the notes after them.", "values": {"sites": {"La1": {"Vzz_1e21_V_per_m2": 9.25, "asymmetry": 0.12, "isotope": "139La", "quadrupole_coupling_size_MHz": 46.1, "highest_NQR_line_MHz": 9.85}, "La2": {"Vzz_1e21_V_per_m2": -3.39, "asymmetry": 0.48, "isotope": "139La", "quadrupole_coupling_size_MHz": 16.9, "highest_NQR_line_MHz": 3.53}, "La3": {"Vzz_1e21_V_per_m2": -6.19, "asymmetry": 0.55, "isotope": "139La", "quadrupole_coupling_size_MHz": 30.8, "highest_NQR_line_MHz": 6.39}, "Ni": {"Vzz_1e21_V_per_m2": 2.65, "asymmetry": 0.79, "isotope": "61Ni", "quadrupole_coupling_size_MHz": 10.4, "highest_NQR_line_MHz": 5.7}, "Ga1": {"Vzz_1e21_V_per_m2": -4.61, "asymmetry": 0.89, "Vzz_axis": "along b", "isotope": "69Ga", "quadrupole_coupling_size_MHz": 19.1, "highest_NQR_line_MHz": 10.7}, "Ga2": {"Vzz_1e21_V_per_m2": 2.48, "asymmetry": 0.3, "Vzz_axis": "at 42° to its shortest bond (to Ga)", "isotope": "69Ga", "quadrupole_coupling_size_MHz": 10.2, "highest_NQR_line_MHz": 5.2}, "Ga3": {"Vzz_1e21_V_per_m2": 3.2, "asymmetry": 0.58, "Vzz_axis": "towards a neighbouring Ga", "isotope": "69Ga", "quadrupole_coupling_size_MHz": 13.2, "highest_NQR_line_MHz": 6.97}}}, "structure": {"cell": {"a": 11.415, "b": 4.383, "c": 14.589, "beta": 108.75}, "sites": [["La", "4i", 0.0263, 0, 0.3903], ["La", "4i", 0.1078, 0, 0.9174], ["La", "4i", 0.2392, 0, 0.2364], ["Ni", "4i", 0.2621, 0, 0.6086], ["Ga", "4i", 0.3247, 0, 0.46], ["Ga", "4i", 0.4005, 0, 0.9254], ["Ga", "4i", 0.4577, 0, 0.7611]], "relaxed_in": "r²SCAN", "starting_structure": "a calculated one from the Alexandria database"}, "ground_state": {"method": "r²SCAN", "program": "our DFT code", "energy_above_hull_meV_per_atom": 58, "magnetic_order": "none"}, "notes_on_the_results": {"notes": ["By Löwdin's projections, Ga1's p orbital along the axis of Vzz holds 0.83 electrons, and the two across it 0.75 each on average; Ga2's p orbital along the axis of Vzz holds 0.71 electrons, and the two across it 0.83 each on average; Ga3's p orbital along the axis of Vzz holds 0.74 electrons, and the two across it 0.84 each on average. These counts move charge from anions to cations, so they compare only between sites with like neighbours, and to about 0.03 electron. In our tests an imbalance of under 0.2 electron followed the gradient poorly.", "Where the asymmetry is near 1, Vzz's sign and axis say little."]}, "run_times": {"this_property": ["Our DFT code, r²SCAN single point with electric field gradients, 2 runs (14 atoms): 22 s (288 k-points) and 54 s (720 k-points) on 16 vCPUs (AMD EPYC).", "Our DFT code, r²SCAN single point (14 atoms, 288 k-points): 31 s on 16 vCPUs (AMD EPYC).", "Together these used 29 vCPU-minutes."]}}